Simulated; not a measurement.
{"formula": "Ba4Zr3TiO12", "space_group": "P4/mmm", "property": "electronic permittivity and Born charges", "method": {"name": "HSE06 perturbation theory, with the ions held, on the structure from r²SCAN", "program": "dft", "known_error": "In our tests of HSE06 on 19 crystals without moments, the electronic permittivity was typically 2% from the measured one, and at worst 35% too low."}, "notes": ["Those differ slightly, which adds to the error of any difference between the runs, and can by itself fail a check.", "The indices and the reflectance, at normal incidence, hold well below the gap and above the vibrations, and the polarisability is by Clausius and Mossotti's relation. A single permittivity is a mean over directions, and the single index and the reflectance follow from the mean electronic permittivity. The principal indices are listed lowest first, and the birefringence is their spread.", "Tensors have x along a and y in the plane of a and b, and a Born tensor is that of the atom at its site's listed position, with a row for each direction of the field. An element's sites are numbered in the structure's order.", "The remaining notes are on the crystal's structure and ground state.", "The gap in r²SCAN is typically 20 to 30% too narrow, by our tests."], "caution": "Some of these results are doubtful; see the notes after them.", "values": {"electronic_permittivity": 4.49, "refractive_index": 2.12, "principal_refractive_indices": [2.115, 2.12, 2.12], "birefringence": 0.005, "reflectance_below_the_gap": 0.129, "electronic_polarisability_Å3_per_formula_unit": 36.9, "electronic_permittivity_tensor": [[4.5, 0, 0], [0, 4.5, 0], [0, 0, 4.47]], "born_charges_e": [{"site": "Ba1", "mean": 2.76, "tensor": [[2.72, 0, 0], [0, 2.72, 0], [0, 0, 2.85]]}, {"site": "Ba2", "mean": 2.66, "tensor": [[2.71, 0, 0], [0, 2.71, 0], [0, 0, 2.55]]}, {"site": "Zr1", "mean": 6.02, "tensor": [[5.97, 0, 0], [0, 5.97, 0], [0, 0, 6.12]]}, {"site": "Zr2", "mean": 6.07, "tensor": [[6.01, 0, 0], [0, 6.01, 0], [0, 0, 6.18]]}, {"site": "Ti", "mean": 6.31, "tensor": [[6.43, 0, 0], [0, 6.43, 0], [0, 0, 6.06]]}, {"site": "O1", "mean": -2.99, "tensor": [[-5.11, 0, 0], [0, -2.18, 0], [0, 0, -1.69]]}, {"site": "O2", "mean": -2.92, "tensor": [[-4.7, 0, 0], [0, -1.96, 0], [0, 0, -2.1]]}, {"site": "O3", "mean": -2.93, "tensor": [[-2.01, 0, 0], [0, -2.01, 0], [0, 0, -4.78]]}, {"site": "O4", "mean": -2.95, "tensor": [[-1.97, 0, 0], [0, -1.97, 0], [0, 0, -4.92]]}, {"site": "O5", "mean": -2.93, "tensor": [[-4.73, 0, 0], [0, -1.96, 0], [0, 0, -2.09]]}]}, "structure": {"cell": {"a": 4.165, "c": 16.566}, "sites": [["Ba", "2g", 0, 0, 0.1278], ["Ba", "2g", 0, 0, 0.3831], ["Zr", "1c", 0.5, 0.5, 0], ["Zr", "2h", 0.5, 0.5, 0.2546], ["Ti", "1d", 0.5, 0.5, 0.5], ["O", "2e", 0, 0.5, 0.5], ["O", "2f", 0, 0.5, 0], ["O", "2h", 0.5, 0.5, 0.1276], ["O", "2h", 0.5, 0.5, 0.3836], ["O", "4i", 0, 0.5, 0.2544]], "relaxed_in": "r²SCAN", "starting_structure": "a calculated one from the Materials Project"}, "ground_state": {"method": "r²SCAN", "program": "dft", "energy_above_hull_meV_per_atom": 12, "magnetic_order": "none"}, "notes_on_the_results": {"notes": ["The field's k-mesh was a little too coarse. So HSE06's response is corrected by two thirds of the change that r²SCAN shows from that mesh to a converged one, since HSE06's electronic permittivity changed by about that share in our tests. Uncorrected, the mean electronic permittivity is 4.47.", "The structure's stability wasn't tested in HSE06. In r²SCAN a vibration at Γ is imaginary, at 324i cm⁻¹."]}, "run_times": {"this_property": ["HSE06 single point (20 atoms, 18 k-points): 10 s on 16 vCPUs (AMD EPYC).", "HSE06 DFPT permittivity and Born charges with their ground state (20 atoms, 18 k-points): 6.3 min on 16 vCPUs (AMD EPYC).", "r²SCAN DFPT permittivity and Born charges with their ground state (20 atoms, 18 k-points): 35 s on 16 vCPUs (AMD EPYC).", "r²SCAN DFPT permittivity and Born charges with their ground state (20 atoms, 50 k-points, 50-point k-mesh for the density and further k-points of its own for the field's response): 18 s on 16 vCPUs (AMD EPYC).", "Together these used 2.0 vCPU-hours."]}}